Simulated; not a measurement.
{"title": "the first reaction of H₂O₂ near the Si–Si back bond of (*Ge)(*Si)(*SiH)SiH, on Si(100)-(2×1), with one H on each dimer atom", "sort": "an etchant's first reaction at a bond", "process": "chemical etching, by neutral molecules or atoms in a vacuum, with no ions, light or solvent", "equation": "the surface + H₂O₂(g) → H₂O (near the surface, with no covalent bond to it) + O (on its neighbour Si41 and a further Si50), with the surface's Si41–Si50 parted", "notation": "A star marks an atom that is bound to the rest of the solid, a dot a dangling bond, and (g) one molecule or atom in the gas.", "surface": "Si(100)-(2×1), with one H on each dimer atom. Ge took the place of one of the Si atoms that bind the reacting atom to the solid.", "molecules": ["H₂O₂, hydrogen peroxide"], "method": {"slab": "The slab was cut from the bulk crystal, with 7 atomic layers and an H-capped back. The lowest 2 layers and their H are held. For this record DFT relaxed all but the 32 held atoms of the slab's 80 (GeSi₅₅H₂₄), in a periodic cell of 10.87 by 10.87 Å at 90° (1.18 nm²) that is 25 Å high.", "dft": "Plane-wave PAW DFT, with a cutoff of 540 eV (around which the plane waves fade out), a 2×2 mesh of k-points shifted from Γ by 0.5 and 0.5 of a step, Gaussian smearing of 0.01 eV and a dipole correction. Each gas is one molecule in a box, at the same cutoff. Structures were converged on r²SCAN+rVV10's own forces, to 0.03 eV/Å unless a doubt says otherwise, by our optimiser, in which a learned potential only chooses the next point. Each energy is then a single point with a search for lower electronic states, magnetic ones included. The values in HSE06-D3(BJ), rev-vdW-DF2 and RPBE are such single points on r²SCAN+rVV10's structures, and not those methods' own minima or saddles. RPBE has no dispersion term, so can put a state that dispersion binds, as it does a large adsorbed molecule, far too high.", "search": "Paths were searched with the potential PET-MAD (PET-MAD-S 1.6, learned from r²SCAN without spin), with D3(BJ) added. From 3 choices of reacting atoms it relaxed 112 poses with the bonds half made, tried to climb from 20 of them to saddles, and drove the bonds from 10 other starts, and found 23 paths, repeats included. The choices were of these sorts: end on; side on. 6 of the lowest paths were then tried in DFT. The record gives one that runs downhill from the gas if there is one, and otherwise the lowest, preferring those without side reactions. Each saddle has a negative curvature in DFT, and was followed down on both sides. A lower path, or another reaction altogether, may exist. Any barrier between the gas and the path's start wasn't searched for in DFT. Beside those counts, a second search from 40 new starts, with another learned potential, offered DFT no further path. Paths that begin after some other reaction were refused.", "clusters": "A value “on a cluster” is the slab's in HSE06-D3(BJ), plus the named method's less HSE06-D3(BJ)'s on H20GeO2Si9, which is cut from each structure around the reacting atoms, with H on its 14 cut bonds. A gas is its own cluster. Those runs are the DFT code's, all-electron and scalar-relativistic, with the functionals in x2c-TZVPPall with added diffuse functions, and with no counterpoise correction. Whatever the cluster leaves out, such as most of a molecule's binding by dispersion, stays the hybrid's. As a test of the cut, the change from r²SCAN+rVV10 to HSE06-D3(BJ) in the reaction energy differs by 0.02 eV between cluster and slab, or 0% of that value.", "zero_point_terms": "They are harmonic, from the vibrations of 14 atoms at and around the reacting bonds, with all the others held.", "warnings": "The optimiser's points go through the program's interface for dynamics, which can warn of a trajectory's energy whenever the search jumps to an unrelated structure. A real change of electronic state at a given structure shows against its single point, and is then listed as a doubt."}, "known_errors": ["Where 17 saddles from the same search were set against experiments, mostly for small molecules on silicon and metals, r²SCAN+rVV10's energy from the gas was off by 0.38 eV on average (70% of their mean size), and too low in 16. Against seven measured activation energies of eliminations from silanes, halodisilanes and germanes in the gas, r²SCAN+rVV10 with zero-point terms was off by 0.18 eV on average (8%), and missed our mark on the changes between like reactions (0.28 eV off, or about 100% of their mean size). On those molecules ωB97M-V (7%) and CCSD(T) (5%) met our marks. The highest step of one atom's removal didn't predict the measured activation energies of eight whole etches of Si and SiO₂, and missed our mark. Three of those, all by halogens or their atoms, had a stage for which no path to a stable product was found, and the other five were off by 0.8 eV on average (about 80%).", "In a random 44 steps with a whole barrier, a harder search from another seed moved that by a mean 0.04 eV (3%), and lowered no highest saddle by over 0.05 eV, but in two it found only a barrier 0.3 or 0.5 eV (5 or 48%) higher. Of eight with a partial or stray path, it lowered one by 1.05 eV (75% of those barriers' mean). Of 11 with no barrier, it gave a saddle in one. ", "Energies are electronic ones, extrapolated to no smearing, with no zero-point, thermal or entropy terms and no spin–orbit coupling. They hold for this slab and coverage, and the slab's size wasn't varied for this case.", "Only this bond was searched, so the etchant may react more easily at another. "], "doubts": ["This is the flat monohydride, whereas a wafer that was last cleaned in HF is rougher and richer in H.", "Some of these results are doubtful; see the notes after them."], "reacting_bonds": {"mechanism_searched": "A search for the cleavage of just this bond found no path from the whole etchant and surface. So this one asked only for one O–O bond's parting beside it, and the equation tells what followed.", "how_the_search_began": "side on", "bonds_to_break": ["O81–O82"], "pairs_that_the_search_drew_together": ["Si49–O81", "Si41–O82"], "bonds_free_to_break_or_stay": ["Si49–Si41"]}, "outcome": "One saddle was found on the path.", "values": [{"quantity": "barrier", "definition": "The energy of the saddle less that of the path's start.", "eV": {"r²SCAN+rVV10": 0.75, "HSE06-D3(BJ)": 1.18, "rev-vdW-DF2": 0.59, "RPBE": 0.86, "ωB97M-V on a cluster": null}, "agreement": "The slab's 3 methods with dispersion span 0.59 eV, or 79% of r²SCAN+rVV10's value.", "zero_point_term_to_add_eV": {"r²SCAN+rVV10": -0.06}}, {"quantity": "saddle's energy from the gas", "definition": "The energy of the saddle less that of the reactants apart. It's negative where the saddle lies below the gas's level.", "eV": {"r²SCAN+rVV10": 0.46, "HSE06-D3(BJ)": 0.93, "rev-vdW-DF2": 0.33, "RPBE": 1.0, "ωB97M-V on a cluster": null}, "agreement": "The slab's 3 methods with dispersion agree on the sign, and span 0.60 eV, or 130% of r²SCAN+rVV10's value. RPBE, without dispersion, has the same sign as r²SCAN+rVV10.", "zero_point_term_to_add_eV": {"r²SCAN+rVV10": -0.03}}, {"quantity": "reverse barrier", "definition": "The energy of the saddle less that of the path's end.", "eV": {"r²SCAN+rVV10": 5.4, "HSE06-D3(BJ)": 5.71, "rev-vdW-DF2": 4.97, "RPBE": 4.94, "ωB97M-V on a cluster": null}, "agreement": "The slab's 3 methods with dispersion span 0.74 eV, or 14% of r²SCAN+rVV10's value.", "zero_point_term_to_add_eV": {"r²SCAN+rVV10": -0.08}}, {"quantity": "largest rise", "definition": "Each method's own largest rise from one state to a later one, between the reactants and the products, among the states that it calculated. In r²SCAN+rVV10 it's from the path's start to the saddle.", "eV": {"r²SCAN+rVV10": 0.75, "HSE06-D3(BJ)": 1.18, "rev-vdW-DF2": 0.59, "RPBE": 1.0, "ωB97M-V on a cluster": null}, "agreement": "The slab's 3 methods with dispersion span 0.59 eV, or 79% of r²SCAN+rVV10's value.", "zero_point_term_to_add_eV": {"r²SCAN+rVV10": -0.06}}, {"quantity": "adsorption energy", "definition": "The energy of the path's start less that of the reactants apart. It's negative where the gas binds, before it reacts. Only places near the reacting sites were searched.", "eV": {"r²SCAN+rVV10": -0.29, "HSE06-D3(BJ)": -0.25, "rev-vdW-DF2": -0.26, "RPBE": 0.14, "ωB97M-V on a cluster": -0.25}, "agreement": "The slab's 3 methods with dispersion agree on the sign, and span 0.04 eV, or 14% of r²SCAN+rVV10's value. RPBE, without dispersion, has the opposite sign to r²SCAN+rVV10.", "zero_point_term_to_add_eV": {"r²SCAN+rVV10": 0.03}}, {"quantity": "reaction energy", "definition": "The energy of the path's end less that of the reactants apart. It's negative where the step releases energy. The product is the minimum in which this path ends, and may not be the lowest.", "eV": {"r²SCAN+rVV10": -4.94, "HSE06-D3(BJ)": -4.78, "rev-vdW-DF2": -4.64, "RPBE": -3.94, "ωB97M-V on a cluster": -5.04}, "agreement": "The slab's 3 methods with dispersion agree on the sign, and span 0.30 eV, or 6% of r²SCAN+rVV10's value. RPBE, without dispersion, has the same sign as r²SCAN+rVV10.", "zero_point_term_to_add_eV": {"r²SCAN+rVV10": 0.05}}], "rate_constants": {"about": "log₁₀ of rates in s⁻¹ over one saddle at one site, by harmonic transition-state theory. Each takes its method's energies, and r²SCAN+rVV10's quantum vibrations of the atoms that the zero-point terms cover, with those under 50 cm⁻¹ raised to that. The spread is that of the methods with dispersion. It isn't the whole error, since tunnelling, other paths, anharmonic motion and the other atoms' entropy are left out. None is given where a barrier is too low for the theory, or from a molecule that the method binds by under 3kT. They haven't been checked against measurements, and aren't rates of growth or etching.", "tables": [{"of": "From the gas over the saddle. It's for a free site and an ideal gas at 1 Torr, and holds while adsorbed molecules mostly desorb again. None is given where they would mostly fill the site.", "rates": [{"celsius": 25, "log10_per_second": {"r²SCAN+rVV10": -5.7, "HSE06-D3(BJ)": -13.6, "rev-vdW-DF2": -3.4, "RPBE": -14.8}, "spread_in_decades": 10.2}, {"celsius": 250, "log10_per_second": {"r²SCAN+rVV10": -2.3, "HSE06-D3(BJ)": -6.8, "rev-vdW-DF2": -1.0, "RPBE": -7.5}, "spread_in_decades": 5.8}, {"celsius": 600, "log10_per_second": {"r²SCAN+rVV10": -0.2, "HSE06-D3(BJ)": -2.9, "rev-vdW-DF2": 0.5, "RPBE": -3.3}, "spread_in_decades": 3.4}]}, {"of": "From the path's start over the saddle. The molecule can desorb instead, so this doesn't rank gases by how readily they react.", "rates": [{"celsius": 25, "log10_per_second": {"r²SCAN+rVV10": 0.1, "HSE06-D3(BJ)": -7.3, "rev-vdW-DF2": 2.8, "RPBE": null}, "spread_in_decades": 10.1}, {"celsius": 250, "log10_per_second": {"r²SCAN+rVV10": 5.1, "HSE06-D3(BJ)": 0.9, "rev-vdW-DF2": 6.7, "RPBE": null}, "spread_in_decades": 5.8}, {"celsius": 600, "log10_per_second": {"r²SCAN+rVV10": 7.8, "HSE06-D3(BJ)": null, "rev-vdW-DF2": 8.8, "RPBE": null}}]}, {"of": "Backwards from the path's end over the saddle.", "rates": [{"celsius": 25, "log10_per_second": {"r²SCAN+rVV10": -77.5, "HSE06-D3(BJ)": -82.6, "rev-vdW-DF2": -70.2, "RPBE": -69.6}, "spread_in_decades": 12.4}, {"celsius": 250, "log10_per_second": {"r²SCAN+rVV10": -38.7, "HSE06-D3(BJ)": -41.6, "rev-vdW-DF2": -34.5, "RPBE": -34.2}, "spread_in_decades": 7.1}, {"celsius": 600, "log10_per_second": {"r²SCAN+rVV10": -18.0, "HSE06-D3(BJ)": -19.7, "rev-vdW-DF2": -15.5, "RPBE": -15.3}, "spread_in_decades": 4.2}]}]}, "notes": ["ωB97M-V on a cluster gave no energy for the saddle. A closed shell or a doublet on the cluster can't stand for the slab's spin."], "states": {"about": "All of these are r²SCAN+rVV10's, unless a key names another method. An atom's number is its place in the cell, and a bonded neighbour is any atom within about 1.3 times the sum of the covalent radii, which at a saddle can be a mere contact. Energies count from the surface before the step, with any arriving gas far away. An imaginary wavenumber is from DFT's curvature along a direction that the optimiser's model gave, so its size is a lower limit. Stiff vibrations are the harmonic ones above 1300 cm⁻¹, of the atoms around the reacting bonds alone. Bader's charges are left out where their basins were doubtful, and on a slab with covalent bonds between like atoms, where their signs can mislead. Löwdin's are on another scale, and are too positive by the electrons that their orbitals miss, as their mean shows. A slab's gap and edges are those of the whole thin slab at its k-points, surface states and underside included, so they aren't the material's own. Those points omit Γ, so they can overstate even the slab's gap, and serve only to compare states. Where a molecule has no bound empty level, its LUMO is a state of its box. The dipole is the whole cell's, and is positive where its positive end is on top.", "in_order": [{"state": "the surface before the step", "is": "a minimum", "lengths_Å": {"Si49–Si41": 2.35}, "stiff_vibrations_per_cm": [2155, 2158, 2163], "bonded_neighbours_Å": {"Si41": "Si37 2.35, Si49 2.35, Si50 2.35, Si34 2.38", "Si49": "H73 1.49, Si41 2.35, Si52 2.41, Ge48 2.39"}, "loewdin_charges_e": {"Si41": 0.01, "Si49": 0.18, "mean of all atoms": 0.04}, "gap_eV": {"r²SCAN+rVV10": 1.68, "HSE06-D3(BJ)": 2.11}, "band_edges_from_the_vacuum_eV": {"r²SCAN+rVV10": {"highest_filled": -5.23, "lowest_empty": -3.54}, "HSE06-D3(BJ)": {"highest_filled": -5.47, "lowest_empty": -3.36}}, "dipole_e_Å": 0.04}, {"state": "the arriving gas", "is": "a molecule of H₂O₂", "lengths_Å": {"O81–O82": 1.45}, "stiff_vibrations_per_cm": [1335, 1441, 3755, 3759], "bonded_neighbours_Å": {"O81": "H83 0.97, O82 1.45", "O82": "H84 0.97, O81 1.45"}, "loewdin_charges_e": {"O81": -0.36, "O82": -0.36, "mean of all atoms": 0.04}, "homo_lumo_gap_eV": {"r²SCAN+rVV10": 5.96, "HSE06-D3(BJ)": 7.36}}, {"state": "the path's start", "is": "a minimum", "energy_eV": -0.29, "lengths_Å": {"O81–O82": 1.45, "Si49–O81": 3.9, "Si41–O82": 3.3, "Si49–Si41": 2.35}, "stiff_vibrations_per_cm": [1361, 1423, 2104, 2121, 2156, 3656, 3675], "bonded_neighbours_Å": {"Si41": "Si49 2.35, Si37 2.35, Si50 2.35, Si34 2.38", "Si49": "H73 1.50, Si41 2.35, Si52 2.40, Ge48 2.39", "O81": "H83 0.97, O82 1.45", "O82": "H84 0.97, O81 1.45"}, "loewdin_charges_e": {"Si41": 0.03, "Si49": 0.19, "O81": -0.34, "O82": -0.35, "mean of all atoms": 0.04}, "gap_eV": {"r²SCAN+rVV10": 1.68, "HSE06-D3(BJ)": 2.11}, "dipole_e_Å": 0.0}, {"state": "the saddle", "is": "a saddle", "energy_eV": 0.46, "lengths_Å": {"O81–O82": 1.75, "Si49–O81": 3.78, "Si41–O82": 1.99, "Si49–Si41": 2.35}, "imaginary_wavenumber_per_cm": 379, "stiff_vibrations_per_cm": [2107, 2110, 2159, 3709, 3713], "bonded_neighbours_Å": {"Si41": "O82 1.99, Si49 2.35, Si34 2.40, Si50 2.45, Si37 2.46", "Si49": "H73 1.50, Si41 2.35, Si52 2.39, Ge48 2.39", "O81": "H83 0.97", "O82": "H84 0.97, Si41 1.99"}, "loewdin_charges_e": {"Si41": 0.27, "Si49": 0.13, "O81": -0.48, "O82": -0.44, "mean of all atoms": 0.04}, "gap_eV": {"r²SCAN+rVV10": 1.01, "HSE06-D3(BJ)": 1.25}, "dipole_e_Å": 0.07}, {"state": "the path's end", "is": "a minimum", "energy_eV": -4.94, "lengths_Å": {"O81–O82": 2.82, "Si49–O81": 3.8, "Si41–O82": 1.67, "Si49–Si41": 2.33}, "stiff_vibrations_per_cm": [1635, 2147, 2160, 2174, 3670, 3860], "bonded_neighbours_Å": {"Si41": "O82 1.67, Si49 2.33, Si34 2.37, Si37 2.37", "Si49": "H73 1.49, Si41 2.33, Si52 2.40, Ge48 2.35", "O81": "H83 0.96, H84 0.97", "O82": "Si50 1.65, Si41 1.67"}, "loewdin_charges_e": {"Si41": 0.57, "Si49": 0.15, "O81": -0.72, "O82": -0.78, "mean of all atoms": 0.04}, "gap_eV": {"r²SCAN+rVV10": 1.85, "HSE06-D3(BJ)": 2.28}, "dipole_e_Å": 0.03, "other_bonds_since_the_reactants": "Si50–O82 and O81–H84 formed, and Si41–Si50 and O82–H84 parted"}]}, "structures": {"about": "Positions in Å of the reacting groups and the atoms that hold them, with the vacuum along +z. The minima and saddles are r²SCAN+rVV10's. The slab is periodic in its plane, so two bonded atoms may be printed a cell apart.", "the path's start": "Si34 2.71 8.15 12.50; Si37 5.44 5.43 12.24; Si41 4.16 6.72 13.73; Ge48 1.42 4.01 13.75; Si49 3.27 4.92 14.96; Si50 5.96 7.64 14.93; Si52 4.95 3.20 14.94; H73 2.91 5.24 16.38; O81 2.23 7.60 17.60; O82 2.66 8.12 16.32; H83 2.23 6.65 17.40; H84 3.59 8.32 16.50", "the saddle": "Si34 2.71 8.14 12.52; Si37 5.41 5.50 12.31; Si41 4.09 6.78 13.94; Ge48 1.42 3.98 13.74; Si49 3.27 4.84 14.99; Si50 6.14 7.64 14.96; Si52 4.96 3.16 14.94; H73 2.86 5.15 16.40; O81 2.09 8.18 16.33; O82 3.61 7.94 15.49; H83 1.84 7.24 16.32; H84 4.08 7.71 16.31", "the path's end": "Si34 2.67 8.14 12.48; Si37 5.44 5.49 12.29; Si41 3.98 6.64 13.75; Ge48 1.36 3.94 13.70; Si49 3.15 4.82 14.95; Si50 6.33 7.81 15.25; Si52 4.93 3.21 14.95; H73 2.80 5.23 16.34; O81 2.50 8.21 16.53; O82 4.74 7.44 15.01; H83 2.17 7.45 17.01; H84 3.37 7.94 16.21"}, "notes_on_the_results": {"doubts": ["By the path's end, Si41–Si50 and O82–H84 parted too. The search didn't ask for that, and the energies include it."]}, "run_times": ["r²SCAN+rVV10 relaxation, with the learned potential PET-MAD choosing the steps, 13 runs (80 to 84 atoms): 42 to 242 s each on 16 vCPUs (AMD EPYC, AMD EPYC 9755, Intel Xeon, Intel Xeon 6975P-C).", "r²SCAN+rVV10 single point, with a search for lower electronic states, 16 runs (80 to 84 atoms): 50 to 320 s each on 16 vCPUs (AMD EPYC, Intel Xeon, Intel Xeon 6975P-C).", "search for the step's paths with the learned potential PET-MAD and D3(BJ), 2 runs (84 atoms): 1,765 to 4,644 s each on 16 vCPUs (AMD EPYC, Intel Xeon).", "starts for a second search with the learned potential PET-MAD and D3(BJ), 2 runs (84 atoms): 150 to 271 s each on 8 vCPUs (AMD EPYC, Intel Xeon).", "searches for saddles and their ends with a learned potential, and not DFT, 2 runs (84 atoms): 60 to 123 s each on one shared H100.", "r²SCAN+rVV10 relaxation of a molecule in the DFT code, with the learned potential PET-MAD choosing the steps (4 atoms): 34 s on 8 vCPUs (Intel Xeon).", "r²SCAN+rVV10 single point of a molecule in the DFT code, with a search for lower electronic states (4 atoms): 22 s on 8 vCPUs (AMD EPYC).", "r²SCAN+rVV10 search for saddles and their ends in the DFT code, with the learned potential PET-MAD choosing the steps, 2 runs (84 atoms): 3,009 to 5,178 s each on 16 vCPUs (Intel Xeon).", "search for the lowest product with the learned potential PET-MAD and D3(BJ) (84 atoms): 295 s on 16 vCPUs (AMD EPYC).", "rev-vdW-DF2 single point of a molecule in the DFT code, with a search for lower electronic states (4 atoms): 14 s on 8 vCPUs (AMD EPYC).", "RPBE single point of a molecule in the DFT code, with a search for lower electronic states (4 atoms): 11 s on 8 vCPUs (AMD EPYC).", "HSE06-D3(BJ) single point of a molecule in the DFT code, with a search for lower electronic states (4 atoms): 21 s on 8 vCPUs (AMD EPYC).", "ωB97M-V single point of a molecule in the DFT code, with a search for lower electronic states (4 atoms): 61 s on 8 vCPUs (AMD EPYC).", "rev-vdW-DF2 single point, with a search for lower electronic states, 3 runs (80 to 84 atoms): 34 to 49 s each on 16 vCPUs (AMD EPYC, Intel Xeon).", "RPBE single point, with a search for lower electronic states, 3 runs (80 to 84 atoms): 23 to 44 s each on 16 vCPUs (AMD EPYC, Intel Xeon).", "HSE06-D3(BJ) single point, with a search for lower electronic states (80 atoms): 18 s on one H200.", "ωB97M-V single point, with a search for lower electronic states (80 atoms): 34 s on one H200.", "HSE06-D3(BJ) single point, with a search for lower electronic states (84 atoms): 540 s on 16 vCPUs (Intel Xeon).", "ωB97M-V single point, with a search for lower electronic states (84 atoms): 2,502 s on 16 vCPUs (Intel Xeon).", "r²SCAN+rVV10 force constants by finite differences in the DFT code, 6 runs (80 to 84 atoms): 475 to 1,281 s each on 16 vCPUs (AMD EPYC, Intel Xeon, Intel Xeon Platinum 8488C).", "r²SCAN+rVV10 force constants by finite differences in the DFT code (4 atoms): 80 s on 8 vCPUs (AMD EPYC).", "HSE06-D3(BJ) single point, with a search for lower electronic states (84 atoms): 15 s on one H100.", "ωB97M-V single point, with a search for lower electronic states (84 atoms): 37 s on one H100.", "rev-vdW-DF2 single points on 3 structures in the DFT code, with a search for lower electronic states (84 atoms): 404 s on 16 vCPUs (Intel Xeon).", "RPBE single points on 3 structures in the DFT code, with a search for lower electronic states (84 atoms): 236 s on 16 vCPUs (Intel Xeon).", "HSE06-D3(BJ) single points on 3 structures in the DFT code, with a search for lower electronic states (84 atoms): 54 s on one H100.", "single points of a molecule or a capped cluster in HSE06-D3(BJ), ωB97M-V, r²SCAN+rVV10, in a triple-zeta basis, in the DFT code, 4 runs (4 to 32 atoms): 7 to 77 s each on 8 vCPUs (AMD EPYC).", "search for open lines to the bond with the learned potential PET-MAD and D3(BJ) (84 atoms): 356 s on 16 vCPUs (Intel Xeon).", "search for an intact product with the learned potential PET-MAD and D3(BJ) (84 atoms): 431 s on 16 vCPUs (AMD EPYC)."]}